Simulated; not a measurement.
{"formula": "Al7BN8", "space_group": "Cm", "property": "point defect", "of": {"defect": "Na on B's site"}, "method": {"name": "HSE06 supercell at one k-point, with the atoms relaxed from where r²SCAN left them after a search in PBEsol, and corrected for its size, with r²SCAN's changes of energy in a larger supercell of 240 atoms", "program": "VASP 6.6.1, with our DFT code for the band gap and the permittivities, and pydefect 0.10.1 for the correction", "known_error": "This sort of defect wasn't checked systematically, but donors' levels deeper than 0.1 eV were 0.3 eV from measured ones on average, and anion vacancies' 0.5 eV; it binds localised holes less deeply than our study in r²SCAN, by up to 2 eV in the widest gaps; those tests had no larger supercell and no relaxation in the hybrid. This method failed a later check on impurities of many sorts, though it would have passed without the cases in Ge. It missed 11 of 52 measured levels, and we allowed at most a fifth. With each missed one put at a band edge, it was off by 17% of the gap on average, and a guess of mid-gap by 24%. That leaves out 54 more, which it hadn't settled or hadn't been run for. Of the 33 in hosts other than Ge it missed 2, and was off by 9%, against that guess's 24%."}, "notes": ["Charges from +2 to −2 were calculated, in a supercell of 96 atoms whose images lie 9.8 Å apart. There, at one mean-value k-point, away from Γ, VASP relaxed 34 defect structures with PBEsol, and then, with r²SCAN, the best at each charge that the defect held. A relaxation stops, often at its first step in the second functional, once it is predicted to gain under 4 meV more in the first or 8 meV in the second, and that gain is counted. One that runs out of steps may have up to 50 meV left. The size correction (after Kumagai and Oba) uses a static permittivity of 8.9 to 9.6 by axis.", "This Na has no valence electron left to give once the defect's charge is −2, so at 0 the further holes are on the host's atoms. Only the nearest neighbours are listed, so longer bonds may be left out.", "The remaining notes are on the crystal's structure and ground state.", "The gap in r²SCAN is typically 20 to 30% too narrow, by our tests."], "caution": "Some of these results are doubtful; see the notes after them.", "values": {"host_band_gap_eV": 5.06, "stable_charges": [1, 0, -2], "transition_levels": [{"charges": "+1/0", "above_valence_band_eV": 0.7, "below_conduction_band_eV": 4.36}, {"charges": "0/-2", "above_valence_band_eV": 1.5, "below_conduction_band_eV": 3.56}]}, "structure": {"cell": {"a": 9.765, "b": 6.091, "c": 7.182, "beta": 132.7}, "sites": [["Al", "2a", 0, 0, 0], ["Al", "2a", 0.0951, 0, 0.6771], ["Al", "2a", 0.5158, 0, 0.004], ["Al", "4b", 0.2637, 0.2519, 0.5113], ["Al", "4b", 0.3422, 0.2446, 0.1726], ["B", "2a", 0.5887, 0, 0.6741], ["N", "2a", 0.3235, 0, 0.0039], ["N", "2a", 0.4203, 0, 0.6709], ["N", "2a", 0.7938, 0, 0.9766], ["N", "2a", 0.9055, 0, 0.6749], ["N", "4b", 0.0727, 0.2707, 0.5221], ["N", "4b", 0.1504, 0.2458, 0.1743]], "relaxed_in": "r²SCAN", "starting_structure": "an ordered model of a disordered alloy, made by putting other elements into a structure from the Materials Project or the Crystallography Open Database and relaxing it with the learned potential PET-OMat"}, "ground_state": {"method": "r²SCAN", "program": "our DFT code", "energy_above_hull_meV_per_atom": 136, "magnetic_order": "none"}, "notes_on_the_results": {"notes": ["VASP then relaxed the perfect cell and six of the defect's structures in HSE06, on the same lattice. The perfect cell's atoms moved by up to 0.01 Å, which gained 0.01 eV, and the defect's structures were given the same moves beforehand. The valence-band top is the perfect cell's highest level, moved by r²SCAN's step from its k-point to the true top. The gap of 5.06 eV is HSE06's by our DFT code on r²SCAN's structure, less the 0.03 eV by which relaxing narrowed it at the cell's k-point.", "With r²SCAN, VASP also relaxed the states that are stable or nearly so in a larger supercell, of 240 atoms whose images lie 14.4 Å apart, and corrected them likewise. That changed their energies by −0.11 eV at 0, −0.13 eV at −1 and −0.35 eV at −2. HSE06 wasn't run in that cell, and its energies at those charges are given the same changes. A still larger cell might move a level by up to as much again, either way.", "As the Fermi level rises through the gap, the defect's charge goes from +1 to 0, then −2. (+1/0) lies 0.70 eV above the valence-band top and 4.36 eV below the conduction-band bottom. (0/−2) lies 1.50 eV above the valence-band top and 3.56 eV below the conduction-band bottom. It takes more than one electron at once (negative U), and there the charge −1 lies 0.19 eV higher.", "Counting from the valence-band top, the study from r²SCAN's energies, in HSE06's gap of 5.09 eV on r²SCAN's structure, has (0/−1) unsettled at 1.37 eV; (−1/−2) at 1.72 eV. That study's energy at a charge of −1 isn't plain r²SCAN's, whose self-interaction tends to spread a carrier. The trapped hole's energy is taken from its orbital, as calculated in the same structure without that carrier.", "At a charge of −2, it has 4 N at 2.25 Å, where B had 4 N at 1.63 to 1.71 Å. At a charge of 0, it has 4 N at 2.25 to 2.51 Å, where B had 4 N at 1.63 to 1.71 Å, and 2 N atoms have moved 0.9 to 1.0 Å off their sites, and two N have formed a bond of 1.63 Å. At a charge of +1, with one unpaired electron and 66% of the atoms' spin on one N, it has 4 N at 2.23 to 2.46 Å, where B had 4 N at 1.63 to 1.71 Å, and 2 N atoms have moved 0.9 to 1.0 Å off their sites, and two N have formed a bond of 1.63 Å.", "The defect's own relaxation in HSE06 gained 0.05 eV at +2, 0.07 eV at +1, 0.02 eV at 0, 0.01 eV at −1 and 0.01 eV at −2. With self-interaction taken out, the study in r²SCAN traps a hole 1.72 eV from the valence-band top, at a charge of −1. Methods can differ by half an eV or more on such a carrier, even on one structure.", "The following capture's numbers are only for information, and aren't settled, since one of its two states isn't counted as stable. At a charge of 0 the defect can capture an electron from the conduction-band bottom, which frees 3.36 eV. The atoms then move, by 5.6 amu^½ Å in mass-weighted distance, and give 3.39 eV to phonons, which is more than that, so it gives off no light. Of that relaxation, 0.20 eV is the correction for the cell's size, mostly for the ions' polarisation beyond it. The motion and its forces are only those within the cell. By the forces that set off that motion, the phonons' mean energy is 42 meV, and so the Huang–Rhys factor is 82. The two states' parabolas cross 0.00 eV up, which is the classical barrier to capture without light. Any error in HSE06's gap passes into these energies. This capture is at the level (0/−1), 1.69 eV above the valence-band top and 3.36 eV below the conduction-band bottom. That isn't among the levels above, since the state at a charge of −1 misses being stable by 0.19 eV where it comes nearest. In that state, with one unpaired electron and 66% of the atoms' spin on one N, it has 4 N at 2.22 to 2.30 Å, where B had 4 N at 1.63 to 1.71 Å.", "The larger supercell lowers the level (+1/0) by 0.11 eV, or 2% of the gap. That move may be false, since the charge +1 wasn't run there and got no change. HSE06 often makes so wide a gap too narrow, by a few tenths of an eV or, in the widest, by over 2 eV, so levels may lie further from one edge or both than is given, and one just inside the true gap may be missed.", "The functionals r²SCAN, HSE06 and DD-RSH-CAM agree that this defect can turn negative (an acceptor level), but not on whether it can also turn positive (a donor level): in r²SCAN it is stable at a charge of 0, −1 and −2; in HSE06 and DD-RSH-CAM at +1, 0 and −2. A level counts here however deep it is, and needn't dope the crystal. In r²SCAN a state at a disputed charge isn't counted, so that difference may not be real. Further charges may be stable in r²SCAN. Of the levels that can be compared, (+1/0) differs most: HSE06 and DD-RSH-CAM put it 14% and 23% of the way up their gaps, and differ by 9% of the gap. Levels that aren't settled in r²SCAN are left out of this comparison, and the functionals may differ more on those. These results aren't independent: each hybrid starts from r²SCAN's structures and spins and tries no other charge, and r²SCAN takes HSE06's band edges."]}, "run_times": {"this_property": ["Our DFT code, r²SCAN single point (16 atoms, 4×4×4 k-mesh): 10 s on 4 vCPUs (AMD EPYC).", "Our DFT code, HSE06 single point (16 atoms, 32 k-points): 18 s on 16 vCPUs (AMD EPYC).", "Our DFT code, r²SCAN single point with band energies (16 atoms, 108 k-points, bands at 4 k-points): 11 s on 4 vCPUs (AMD EPYC).", "Our DFT code, r²SCAN DFPT Γ-point phonons, permittivity and Born charges with their ground state (16 atoms, 4×4×4 k-mesh, further k-points of its own for the field's response): 24 s on 16 vCPUs (AMD EPYC).", "pydefect, finite-size charge corrections, 47 runs: 2 to 7 s each on 4 vCPUs, summing to 1.9 min.", "Its runs, timed or not, include those on the perfect crystal, and the semilocal search for the defect's structures."]}}